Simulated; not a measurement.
{"formula": "CuZnP2O7", "space_group": "P-1", "property": "band gap", "method": {"name": "HSE06, without phonons or spin–orbit coupling", "program": "dft", "known_error": "In our tests on nine magnetic oxides of copper, HSE06's gap was always wider than the measured one, by 1.4 eV on average."}, "notes": ["Whether the gap is direct is judged in the zone of the magnetic cell, which is twice as large as the crystal's primitive cell and folds its bands.", "Excitations within a partly filled d shell can absorb light far below this gap.", "The remaining notes are on the crystal's structure and ground state.", "r²SCAN can choose the wrong magnetic order, or give one to a crystal that really has none."], "caution": "The crystal's structure or ground state is in some doubt; see the notes after the results.", "values": {"band_gap_eV": 4.4, "gap_type": "indirect", "least_direct_gap_eV": 4.43, "sizes_of_the_largest_moments_within_atomic_spheres_μB": {"Cu": 0.79}}, "structure": {"cell": {"a": 6.08, "b": 6.279, "c": 7.112, "alpha": 69.68, "beta": 75.96, "gamma": 80.83}, "sites": [["Cu", "2i", 0.1617, 0.0939, 0.2763], ["Zn", "2i", 0.4403, 0.285, 0.6986], ["P", "2i", 0.1002, 0.6388, 0.174], ["P", "2i", 0.3418, 0.7895, 0.7355], ["O", "2i", 0.1027, 0.3943, 0.3093], ["O", "2i", 0.1311, 0.248, 0.8659], ["O", "2i", 0.1528, 0.9486, 0.6451], ["O", "2i", 0.2352, 0.7849, 0.2344], ["O", "2i", 0.25, 0.6225, 0.9557], ["O", "2i", 0.4561, 0.6301, 0.6138], ["O", "2i", 0.4888, 0.0663, 0.2445]], "relaxed_in": "r²SCAN", "starting_structure": "a calculated one from the Alexandria database"}, "ground_state": {"method": "r²SCAN", "program": "dft", "energy_above_hull_meV_per_atom": 10, "band_gap_eV": 1.88, "magnetic_order": "antiferromagnetic"}, "notes_on_the_results": {"notes": ["The remaining notes are on the crystal's structure and ground state.", "The crystal lies 10 meV per atom above another structure of this formula, one from the Materials Project in space group P-1 too but with its atoms arranged differently."]}, "run_times": {"this_property": ["HSE06 single point with band energies (44 atoms, 18 k-points, bands at 7 k-points, spin-polarised): 65 s on 32 vCPUs (AMD EPYC)."]}}